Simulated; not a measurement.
{"formula": "Au2CdAt4", "space_group": "I-42m", "property": "spin–orbit splittings at the band edges", "method": {"name": "r²SCAN with spin–orbit coupling", "program": "dft", "known_error": "In our tests on 11 semiconductors with no atom heavier than tellurium, r²SCAN's split-off energies were typically 5% under the measured ones (in Carrier and Wei, arXiv:cond-mat/0403409), while its gaps are usually too narrow, and its spin splittings have had only one test against measurement (Sakano et al., arXiv:1205.3005)."}, "notes": ["The bands, and so the gap, were made self-consistent with spin–orbit coupling, with no atom moved.", "The remaining notes are on the crystal's structure and ground state.", "Nearly all the compounds of At from which the hull is built are copies of like elements' compounds, so a missing competing phase is likelier than usual.", "Spin–orbit coupling, left out unless a result names it, is strong in At. In our r²SCAN tests it raised four astatides' formation energies by 0.2 eV per At atom, lowered KAtF₄'s by as much, and narrowed the astatides' gaps by up to 0.9 eV.", "With spin–orbit coupling a gap in r²SCAN+rVV10 is usually too narrow, so it needn't be nearer the real one than the gap without."], "caution": "The crystal's structure or ground state is in some doubt; see the notes after the results.", "values": {"r²SCAN_gap_without_the_coupling_eV": 0.39, "r²SCAN_gap_with_the_coupling_eV": 0.0}, "structure": {"cell": {"a": 6.533, "c": 12.466}, "sites": [["Au", "4d", 0, 0.5, 0.25], ["Cd", "2a", 0, 0, 0], ["At", "8i", 0.2269, 0.2269, 0.3841]], "relaxed_in": "r²SCAN+rVV10", "starting_structure": "a guess, made by putting other elements into a known structure and scaling its cell"}, "ground_state": {"method": "r²SCAN+rVV10", "program": "dft", "energy_above_hull_meV_per_atom": 151, "magnetic_order": "none"}, "notes_on_the_results": {"notes": ["With the coupling any gap is under 0.05 eV in this functional, so there are no band edges to tell of.", "The remaining notes are on the crystal's structure and ground state.", "In r²SCAN+rVV10, a gap as narrow as this crystal's is often half the real one, or less."]}, "run_times": {"this_property": ["r²SCAN single point, 2 runs (7 atoms): 13 s (32 k-points) and 26 s (147 k-points) on 4 vCPUs (Intel Xeon).", "r²SCAN single point with band energies, 2 runs (7 atoms, 5×5×5 k-mesh): 27 s (bands at 3 k-points) and 68 s (bands at 61 k-points) on 4 vCPUs (Intel Xeon).", "r²SCAN+SOC single point with band energies (7 atoms, 75 k-points, with a search for the band edges over many further k-points): 2.0 min on 16 vCPUs (AMD EPYC).", "Together these used 41 vCPU-minutes."]}}